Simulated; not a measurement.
{"formula": "SrIr4In8", "space_group": "I4/mmm", "property": "optical response and colour of a metal", "method": {"name": "r²SCAN", "program": "dft", "known_error": "In our tests on 21 metals, its reflectance near 633 nm missed the measured one by 4 percentage points in the median, but by 19 to 28 in copper, TiN and AuAl₂, and in an earlier test by 38 in VN."}, "notes": ["The spectrum is that of independent particles, without local fields or spin–orbit coupling. The free electrons' damping isn't calculated, but taken as 0.1 eV. The transitions between bands are smeared by 0.1 eV, and their lifetimes, which would smooth peaks and dips, are left out.", "A reflectance is a flat surface's at normal incidence, and the colour is that of its mirror reflection in daylight. They and ε are means over polarisations. The film is free-standing and has that mean ε, and the sunlight is AM1.5G. The sphere is far smaller than the wavelength, and a value for a range is a mean over photon energy. The dip is the lowest clear local minimum from 390 to 750 nm, and its place is only rough.", "The lowest plasmon is taken as the first energy at which ε₁ rises through zero with an ε₂ under 2, or under 5 if that zero is sharp. The strongest peak of energy loss can lie far higher. Over 8 eV ε₁ often grazes zero, so the plasmon can be many eV wide, and another zero could have counted. Its energy hasn't been tested against measurement."], "structure": {"cell": {"a": 9.467, "c": 5.834}, "sites": [["Sr", "2a", 0, 0, 0], ["Ir", "8f", 0.25, 0.25, 0.25], ["In", "8i", 0.3371, 0, 0], ["In", "8j", 0.2764, 0.5, 0]], "relaxed_in": "r²SCAN", "starting_structure": "a calculated one from the Alexandria database"}, "values": {"unscreened_plasma_energy_of_free_electrons_eV": 4.18, "least_unscreened_plasma_energy_over_polarisations_eV": 3.36, "polarisation_of_plasmon_and_onset": "across c", "lowest_plasmon_eV": 12.94, "interband_onset_eV": null, "reflectance_percent": {"450 nm": 35, "550 nm": 45, "633 nm": 52, "650 nm": 55}, "permittivity_at_633_nm": {"ε1": -1.7, "ε2": 7.7}, "dip_in_reflectance": {"wavelength_nm": 440, "reflectance_percent": 35}, "interband_ε2": {"0.5 eV": 95, "0.75 eV": 57, "1 eV": 33, "1.25 eV": 18, "1.5 eV": 12, "2 eV": 7.7, "3 eV": 9.5, "5 eV": 11}, "plasmonic_quality_−ε1/ε2_at_633_nm": 0.23, "colour_CIELAB": {"L*": 73, "a*": 2, "b*": 10, "C*": 10}, "sunlight_absorbed_by_an_opaque_piece_percent": 41, "daylight_through_a_10_nm_film_percent": 43, "width_of_hyperbolic_range_eV": 0.01, "absorption_of_a_small_sphere_in_water_um2_per_um3": {"400 to 700 nm": 20, "700 to 1350 nm": 6.2}, "mean_interband_ε2_from_800_to_2500_nm": 39}, "ground_state": {"method": "r²SCAN", "program": "dft", "energy_above_hull_meV_per_atom": 84, "magnetic_order": "none"}, "notes_on_the_results": {"notes": ["The free electrons' plasma energy is 4.18 eV (4.5 across c and 3.4 along c). The plasmon is given for light polarised across c, where the crystal conducts best. That polarisation's ε₁ first rises through zero at 2.58 eV, but with an ε₂ of 8.2 that is too damped to count as a plasmon. The lowest zero that is sharp, or has little loss, is the plasmon at 12.94 eV.", "Up to 8 eV, the mean ε₂ of the transitions between bands has a local peak of 12 at 4.4 eV. For light polarised across c, the ε₂ of the transitions between bands is already over 1 at 0.3 eV, the lowest energy that is looked at, so no onset is given. A clear window, in which it stays under 1 just above the plasmon, is looked for only where the plasmon lies under 5 eV.", "At 633 nm, by axis, ε is −6.7 + 7.6i across c and 8.1 + 7.9i along c. Depending on the polarisation, it reflects 62% across c and 33% along c, a contrast of 29 points.", "Between 0.5 and 5 eV, a small sphere of it in water absorbs with its most prominent peak at 2.56 eV, where its cross-section for each volume is 24 μm² per μm³ and ε is −0.22 + 8.2i for the polarisation that absorbs most. By 5 eV that cross-section has risen further, to 47. The sphere's plasmon needs ε₁ near −3.5 and a small ε₂.", "From 1.49 eV to 2.58 eV, ε₁ is negative for one polarisation and positive for another, and that is the widest of several such stretches. But to count as hyperbolic it has to be larger in size than ε₂ in both, and no such range is 0.05 eV wide. Within that stretch it comes nearest at 1.92 eV, where ε is −7.8 + 7.6i across c and 7.6 + 7.5i along c."]}, "run_times": {"this_property": ["r²SCAN single point with independent-particle optics (13 atoms, 256 k-points, 128-point k-mesh for the optics, 193 bands, k·p interpolation between the k-points): 3.0 min on 4 vCPUs (Intel Xeon)."]}}